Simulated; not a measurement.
{"formula": "LaAlTe2", "space_group": "Pm", "property": "electronic permittivity and Born charges", "method": {"name": "HSE06 perturbation theory, with the ions held, on the structure from r²SCAN+rVV10", "program": "dft", "known_error": "In our tests of HSE06 on 19 crystals without moments, the electronic permittivity was typically 2% from the measured one, and at worst 35% too low."}, "notes": ["The indices and the reflectance, at normal incidence, hold well below the gap and above the vibrations, and the polarisability is by Clausius and Mossotti's relation. A single permittivity is a mean over directions, and the single index and the reflectance follow from the mean electronic permittivity. The principal indices are listed lowest first, and the birefringence is their spread.", "Tensors have x along a and y in the plane of a and b, and a Born tensor is that of the atom at its site's listed position, with a row for each direction of the field. An element's sites are numbered in the structure's order.", "The structure's stability wasn't tested in HSE06.", "The values leave out spin–orbit coupling.", "The remaining notes are on the crystal's structure and ground state.", "Without spin–orbit coupling, a narrow gap in r²SCAN+rVV10 of a compound of Sb, Te, Hg or Tl can be too wide as well as too narrow."], "caution": "Some of these results are doubtful; see the notes after them.", "values": {"electronic_permittivity": 14.9, "refractive_index": 3.86, "principal_refractive_indices": [3.499, 3.707, 4.325], "birefringence": 0.825, "reflectance_below_the_gap": 0.346, "electronic_polarisability_Å3_per_formula_unit": 23.0, "electronic_permittivity_tensor": [[13.7, 0, -0.3], [0, 18.7, 0], [-0.3, 0, 12.3]], "born_charges_e": [{"site": "La", "mean": 3.24, "tensor": [[2.93, 0, 0.17], [0, 4.0, 0], [0.29, 0, 2.8]]}, {"site": "Al", "mean": 2.19, "tensor": [[2.37, 0, -0.38], [0, 2.29, 0], [-0.3, 0, 1.93]]}, {"site": "Te1", "mean": -3.05, "tensor": [[-2.94, 0, -0.04], [0, -3.83, 0], [-0.16, 0, -2.37]]}, {"site": "Te2", "mean": -2.39, "tensor": [[-2.35, 0, 0.25], [0, -2.46, 0], [0.17, 0, -2.36]]}]}, "structure": {"cell": {"a": 4.488, "b": 4.405, "c": 6.33, "beta": 110.51}, "sites": [["La", "1a", 0, 0, 0], ["Al", "1b", 0.3173, 0.5, 0.399], ["Te", "1a", 0.7184, 0, 0.4174], ["Te", "1b", 0.4232, 0.5, 0.8425]], "relaxed_in": "r²SCAN+rVV10", "starting_structure": "a calculated one from the Alexandria database"}, "ground_state": {"method": "r²SCAN+rVV10", "program": "dft", "energy_above_hull_meV_per_atom": 54, "magnetic_order": "none"}, "notes_on_the_results": {"notes": ["Where the gap without exact exchange is narrow or closed, as it is here, HSE06's electronic permittivity can be far off."]}, "run_times": {"this_property": ["HSE06 single point (4 atoms, 72 k-points): 19 s on 16 vCPUs (Intel Xeon).", "HSE06 DFPT permittivity and Born charges with their ground state (4 atoms, 72 k-points, 1,344-point non-uniform k-mesh for the field's response in a reduced basis, 18-point k-mesh for the exact exchange in that response): 9.4 min on 32 vCPUs (Intel Xeon).", "Together these used 5.1 vCPU-hours."]}}